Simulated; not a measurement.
{"formula": "Ca2BiGaO6", "space_group": "P2_1/c", "property": "point defect", "of": {"defect": "Si on Ga's site"}, "method": {"name": "DD-RSH-CAM supercell at one k-point, with the atoms held where r²SCAN left them after a search in PBEsol, and corrected for its size", "program": "VASP 6.6.1, with our DFT code for the band gap and the permittivities, and pydefect 0.10.1 for the correction", "known_error": "Seventeen donors' levels were 0.19 eV from measured ones on average, but the six deeper than 0.1 eV were 0.4 off and the worst 1.7."}, "notes": ["Charges from +1 to −1 were calculated, in a supercell of 80 atoms whose images lie 11.0 Å apart. There, at one mean-value k-point, away from Γ, VASP relaxed ten defect structures with PBEsol, and then, with r²SCAN, the best at each charge that the defect held. A relaxation stops, often at its first step in the second functional, once it is predicted to gain under 4 meV more in the first or 8 meV in the second, and that gain is counted. One that runs out of steps may have up to 50 meV left. The size correction (after Kumagai and Oba) uses a static permittivity of 17 to 24 by axis.", "VASP then ran DD-RSH-CAM on two of the defect's structures and on the perfect cell, with the atoms held. Those are the states that were stable in r²SCAN or might become so, and the hybrid hasn't tested any other charge. The valence-band top is the perfect cell's highest level, moved by r²SCAN's step from its k-point to the true top, and the gap of 3.6 eV is DD-RSH-CAM's by our DFT code. These values leave out spin–orbit coupling, which widens the ground state's gap by 0.02 eV. DD-RSH-CAM's share of exact exchange falls from 100% at short range to 21% at long range, which is the inverse of the crystal's electronic permittivity, and is half way between at 0.3 Å.", "Only the nearest neighbours are listed, so longer bonds may be left out.", "The remaining notes are on the crystal's structure and ground state.", "The gap in r²SCAN is typically 20 to 30% too narrow, by our tests."], "caution": "Some of these results are doubtful; see the notes after them.", "structure": {"cell": {"a": 5.487, "b": 5.65, "c": 9.539, "beta": 124.71}, "sites": [["Ca", "4e", 0.2663, 0.0554, 0.7512], ["Bi", "2a", 0, 0, 0], ["Ga", "2d", 0.5, 0, 0.5], ["O", "4e", 0.1553, 0.0369, 0.2575], ["O", "4e", 0.2585, 0.6955, 0.0529], ["O", "4e", 0.3626, 0.2083, 0.0536]], "relaxed_in": "r²SCAN", "starting_structure": "a calculated one from the Alexandria database"}, "values": {"host_band_gap_eV": 3.61, "stable_charges": [1, 0], "further_charges_may_be_stable": true, "transition_levels": [{"charges": "+1/0", "above_valence_band_eV": 3.59, "below_conduction_band_eV": 0.02, "kind": "shallow donor"}]}, "ground_state": {"method": "r²SCAN", "program": "our DFT code", "energy_above_hull_meV_per_atom": 8, "magnetic_order": "none"}, "notes_on_the_results": {"notes": ["As the Fermi level rises through the gap, the defect's charge goes from +1 to 0. (+1/0) is shallow: no deeper state of its electron was found, and a hydrogen-like model with a calculated band mass of 0.62 free-electron masses binds it by roughly 0.023 eV. No negative state was found to be stable in the gap.", "Counting from the valence-band top, the study from r²SCAN's energies, in HSE06's gap of 2.7 eV, has (+1/0) shallow, about 0.023 eV from the conduction-band bottom by a hydrogen-like model.", "At a charge of +1, it has 6 O at 1.83 Å, where Ga had 6 O at 2.00 Å.", "In DD-RSH-CAM some of the charge is in a band at a charge of 0, so that state is left out.", "At a charge of −1 the extra electrons spread widely from each of the search's usual starting structures that settled in PBEsol, whose conduction band lies too low. So four distorted starting structures were relaxed again at a k-point where that band lies 0.27 eV higher. None gave a settled structure with those electrons localised in the gap. A DX centre isn't ruled out.", "These further numbers aren't settled. A state at a charge of 0 isn't counted, since some of the charge is in a band. If it is counted, then by DD-RSH-CAM's own states, at +1 and 0, (+1/0) lies 0.02 eV below the conduction-band bottom. The energy of so spread an electron depends on the cell. At its one k-point, the perfect crystal's lowest empty level lies 0.49 eV above the conduction-band bottom, and the electron gains up to 0.37 eV by exchange with itself.", "A shallow level's depth isn't the hybrid's own, since the model takes its mass and permittivity from the study in r²SCAN. In our tests on nine oxides of Zn, Cd or main-group metals, DD-RSH-CAM's gap was always wider than the measured one, by 0.7 eV on average. So this gap may be too wide, and levels may lie nearer one edge or both than is given."]}, "run_times": {"this_property": ["Our DFT code, r²SCAN DFPT permittivity and Born charges with their ground state (20 atoms, 75 k-points, further k-points of its own for the field's response): 60 s on 16 vCPUs (Intel Xeon).", "Our DFT code, RPA@r²SCAN dielectric matrix at one q-point with its ground state (20 atoms, 2 k-points, 1,014 empty bands, 150 eV screening cutoff): 28 s on 16 vCPUs (Intel Xeon).", "Our DFT code, DD-RSH-CAM single point (20 atoms, 40 k-points): 1.8 min on 16 vCPUs (Intel Xeon).", "Our DFT code, DD-RSH-CAM's screened stand-in single point with band energies (20 atoms, 40 k-points, bands at 3 k-points): 2.9 min on 16 vCPUs (Intel Xeon).", "Our DFT code, r²SCAN single point (20 atoms, 36 k-points): 17 s on 4 vCPUs (Intel Xeon).", "Our DFT code, HSE06 single point with band energies (20 atoms, 40 k-points, bands at 3 k-points): 2.1 min on 16 vCPUs (Intel Xeon).", "Our DFT code, r²SCAN single point with band energies (20 atoms, 72 k-points, bands at 4 k-points): 31 s on 4 vCPUs (Intel Xeon).", "Our DFT code, r²SCAN DFPT Γ-point phonons, permittivity and Born charges with their ground state (20 atoms, 75 k-points, further k-points of its own for the field's response): 2.8 min on 16 vCPUs (Intel Xeon).", "pydefect, finite-size charge corrections, 10 runs: 2 s each on 4 vCPUs (AMD EPYC), summing to 20 s.", "Its runs, timed or not, include those on the perfect crystal, and the semilocal search for the defect's structures."]}}